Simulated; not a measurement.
{"formula": "K2Ag2PuSe4", "space_group": "C2/m", "property": "refractive index and optical absorption", "method": {"name": "r²SCAN+rVV10 by independent particles, moved to HSE06's gap, without excitons, local fields, phonons or spin–orbit coupling", "program": "dft", "known_error": "We have no test on magnets, and in our tests on 54 other crystals with direct gaps over 1.2 eV, it missed the refractive index measured below the gap by 3% on average."}, "notes": ["In a magnet one shift for all transitions is crude, and those within an ion's own shell, which colour many such crystals, are missing. With Pu, spin–orbit coupling could lower the edge by anything from almost nothing to about 1.2 eV, and no value from this spectrum is corrected for that. If p, d or f levels of Pu form a band edge, spin–orbit coupling mixes them, which can brighten a weak or forbidden transition, though not one that parity forbids, and can shrink the spread between polarisations. r²SCAN+rVV10 misplaces the f levels of Pu, so the transitions from or to them are unreliable.", "Spin–orbit coupling, which is left out, splits a partly filled f shell, and may change the gap and this spectrum markedly.", "The onsets share the error of HSE06's gap. We have no test on such magnets, and in our tests on four magnetic dioxides of actinides HSE06 missed the measured gap by 0.3 eV on average.", "The remaining notes are on the crystal's structure and ground state.", "A partly filled 5f shell has several states in r²SCAN, and a calculation can end in one that is up to 0.1 eV per atom above the lowest, with another gap and another ranking of the magnetic orders.", "r²SCAN puts the filled 5f levels of plutonium too high and the empty ones too low, so the real gap may be much wider than r²SCAN's.", "r²SCAN+rVV10 can choose the wrong magnetic order, or give one to a crystal that really has none."], "caution": "Some of these results are doubtful; see the notes after them.", "structure": {"cell": {"a": 15.29, "b": 4.216, "c": 7.842, "beta": 110.57}, "sites": [["K", "4i", 0.1342, 0, 0.5719], ["Ag", "4i", 0.3179, 0, 0.0168], ["Pu", "2a", 0, 0, 0], ["Se", "4i", 0.1952, 0, 0.2038], ["Se", "4i", 0.4908, 0, 0.2428]], "relaxed_in": "r²SCAN+rVV10", "starting_structure": "a calculated one from the Alexandria database"}, "values": {"refractive_index_at_long_wavelengths": 2.78, "electronic_permittivity": 7.71, "refractive_index_at_589_nm": 2.49, "refractive_index_at_589_nm_by_polarisation": {"at 4° from a": 2.41, "along b": 2.45, "nearly perpendicular to the ab plane": 2.6}, "birefringence_at_long_wavelengths": 0.539, "birefringence_at_589_nm": 0.186, "abbe_number": null, "onset_of_direct_absorption_at_1_per_μm_eV": 1.15, "onset_above_band_gap_eV": 0.38, "onset_of_direct_absorption_at_10_per_μm_eV": 1.24, "direct_absorption_at_589_nm_per_μm": 6.7, "efficiency_of_an_ideal_solar_cell_0.5_μm_thick_by_direct_absorption_percent": 19.7}, "ground_state": {"method": "r²SCAN+rVV10", "program": "dft", "energy_above_hull_meV_per_atom": 0, "magnetic_order": "antiferromagnetic"}, "notes_on_the_results": {"notes": ["Every transition is moved up by 0.44 eV, which makes the least direct gap 0.90 eV, as in HSE06. The band gap in HSE06 is 0.77 eV, and without phonons nothing is absorbed between the two.", "The transition across r²SCAN+rVV10's least direct gap is forbidden or nearly so: its Kane energy 2|p|²/m is under 0.01 eV. The first transition at that point whose mean Kane energy is 1 eV or more lies 2.13 eV higher.", "Some polarisation reaches 1 per μm at 1.10 eV, and at 1.25 eV all of them do, a spread of 0.15 eV. The first polarisation lies along b and the last nearly perpendicular to the ab plane, 90° apart.", "Up to 8 eV, the mean ε₂, smoothed by 0.1 eV, has peaks of 5.0 at 1.6 eV, 2.5 at 2.5 eV, 5.9 at 4.1 eV and 6.4 at 6.5 eV.", "Light of 589 nm lies above the direct gap, so the index there is the real part of a complex one, which we haven't tested and which can change fast with the wavelength. The mean index rises by 0.1495 from 656 to 486 nm, for an Abbe number of 10.0, which doesn't count, since the crystal absorbs at or near those wavelengths.", "Sunlight (AM1.5G) offers 56.7 mA/cm² above the band gap of 0.77 eV, of which a film 500 nm thick on a mirror, with no reflection at its front, absorbs 44.7 by direct transitions. With only the radiative loss of a perfect absorber with that gap, a film's efficiency would be 19.7%.", "The remaining notes are on the crystal's structure and ground state.", "The ground state's moments on plutonium are the spins alone, without the orbital moments that spin–orbit coupling brings. The real moments on plutonium, and their order, may be quite different, or they may vanish.", "The ground state's band edges weren't searched for again with spin–orbit coupling, so its gap with that may be too wide."]}, "run_times": {"this_property": ["HSE06 single point with band energies, 3 runs (18 atoms, 25 k-points, bands at 5 k-points, spin-polarised): 7.5 to 28 min each on 32 vCPUs, summing to 48 min.", "PBEsol+U single point, 2 runs (18 atoms, 12 k-points, spin-polarised): 55 s to 2.1 min each on 4 vCPUs (Intel Xeon).", "PBEsol+U search for the lowest filling of the orbitals (18 atoms, 12 k-points, spin-polarised, light settings): 8.0 min on 4 vCPUs (Intel Xeon).", "r²SCAN+rVV10 single point with independent-particle optics, 2 runs (18 atoms, 108 k-points, spin-polarised): 1.8 min (1 k-point for the optics, 47 empty bands) and 19 min (110 empty bands, k·p interpolation between the k-points) on 16 vCPUs (AMD EPYC).", "Together these used 32 vCPU-hours."]}}